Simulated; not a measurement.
{"formula": "In3AlN4", "space_group": "Cm", "property": "Seebeck coefficient against doping and temperature", "of": {"carriers": "electrons"}, "method": {"name": "Boltzmann equation at a constant relaxation time, on HSE06's bands with spin–orbit coupling, as our own script fitted them to its levels and r²SCAN's", "program": "The DFT code and BoltzTraP2 26.3.1", "known_error": "In our tests on 16 doped crystals with gaps under 1 eV in r²SCAN, it missed 66 measured coefficients by 20 μV/K in the median, and nine in ten by under 70."}, "notes": ["BoltzTraP2 interpolated the bands from 242 k-points that symmetry leaves distinct, and misses further points near the edges by about 2 meV.", "Each mass is that of one parabolic band with as many electrons and the same conductivity or Seebeck coefficient.", "The values without an axis are for grains of all orientations side by side. In so low a symmetry the axes are the conductivity's principal ones, which are found anew at each doping and temperature.", "While one sign of carrier conducts, the coefficient depends on how the relaxation time changes with energy, and not on its length. The second set of values has scattering in proportion to the density of states, which in doped crystals missed measurements by more, nearly always falling short, and sometimes had the wrong sign.", "The highest power factor is sought among the dopings of 10¹⁷ to 10²¹ per cm³ that give the coefficient the carriers' own sign, and leave the Fermi level within 0.5 eV of the gap.", "Doping only moves the Fermi level in the static crystal's bands, which is crude at 10²¹ per cm³. Phonon drag and polarons are left out, and whether the crystal can be so doped or so heated isn't calculated."], "caution": "Some of these results are doubtful; see the notes after them.", "values": {"net_doping_per_cm3": [1e+18, 1e+19, 1e+20, 1e+21], "seebeck_coefficient_microvolt_per_K": {"300 K": [-248, -91, -25, null], "600 K": [-338, -158, -49, null], "900 K": [-395, -207, -73, null]}, "seebeck_coefficient_with_scattering_by_density_of_states_microvolt_per_K": {"300 K": [-199, -56, -8, null], "600 K": [-283, -109, -17, null], "900 K": [-335, -150, -29, null]}, "seebeck_coefficient_by_axis_microvolt_per_K": {"best conducting": {"300 K": [-249, -91, -25, null], "600 K": [-339, -159, -49, null], "900 K": [-396, -208, -73, null]}, "second": {"300 K": [-247, -90, -24, null], "600 K": [-338, -157, -48, null], "900 K": [-393, -206, -72, null]}, "third": {"300 K": [-248, -91, -25, null], "600 K": [-339, -158, -49, null], "900 K": [-395, -207, -73, null]}}, "conductivity_over_relaxation_time_1e18_per_ohm_m_s": {"300 K": [0.19, 1.7, 13, null], "600 K": [0.17, 1.6, 12, null], "900 K": [0.16, 1.5, 12, null]}, "conductivity_over_relaxation_time_by_axis_1e18_per_ohm_m_s": {"best conducting": {"300 K": [0.19, 1.8, 13, null], "600 K": [0.18, 1.7, 13, null], "900 K": [0.17, 1.6, 13, null]}, "second": {"300 K": [0.19, 1.7, 13, null], "600 K": [0.17, 1.7, 12, null], "900 K": [0.16, 1.6, 12, null]}, "third": {"300 K": [0.17, 1.6, 12, null], "600 K": [0.16, 1.5, 12, null], "900 K": [0.15, 1.5, 12, null]}}, "undoped_seebeck_coefficient_microvolt_per_K": {"900 K": -647}, "undoped_seebeck_coefficient_with_scattering_by_density_of_states_microvolt_per_K": {"900 K": -773}, "undoped_seebeck_coefficient_by_axis_microvolt_per_K": {"best conducting": {"900 K": -570}, "second": {"900 K": -730}, "third": {"900 K": -645}}, "undoped_conductivity_over_relaxation_time_1e18_per_ohm_m_s": {"900 K": 0.001}, "undoped_conductivity_over_relaxation_time_by_axis_1e18_per_ohm_m_s": {"best conducting": {"900 K": 0.0011}, "second": {"900 K": 0.001}, "third": {"900 K": 0.00098}}, "undoped_carriers_of_each_sign_per_cm3": {"900 K": 5800000000000000.0}, "fermi_level_above_the_conduction_band_bottom_eV": {"300 K": [0.0, 0.11, 0.43, null], "600 K": [-0.07, 0.08, 0.43, null], "900 K": [-0.16, 0.04, 0.41, null]}, "conductivity_mass_in_electron_masses": {"300 K": [0.15, 0.16, 0.22, null], "600 K": [0.16, 0.17, 0.23, null], "900 K": [0.18, 0.18, 0.23, null]}, "seebeck_mass_in_electron_masses": {"300 K": [0.14, 0.15, 0.18, null], "600 K": [0.15, 0.15, 0.18, null], "900 K": [0.15, 0.16, 0.18, null]}, "highest_power_factor_over_relaxation_time_1e10_W_per_m_K2_s": {"300 K": 1.5, "600 K": 4.1, "900 K": 7.5}, "doping_at_that_power_factor_per_cm3": {"300 K": 5e+18, "600 K": 1e+19, "900 K": 3e+19}, "seebeck_coefficient_at_that_power_factor_microvolt_per_K": {"300 K": -130, "600 K": -135, "900 K": -135}, "gap_of_these_bands_eV": 1.42}, "structure": {"cell": {"a": 12.596, "b": 3.421, "c": 5.952, "beta": 117.86}, "sites": [["In", "2a", 0, 0, 0], ["In", "2a", 0.2424, 0, 0.9055], ["In", "2a", 0.4867, 0, 0.4897], ["Al", "2a", 0.7442, 0, 0.4169], ["N", "2a", 0.1964, 0, 0.2227], ["N", "2a", 0.4326, 0, 0.0973], ["N", "2a", 0.6818, 0, 0.6555], ["N", "2a", 0.9157, 0, 0.5901]], "relaxed_in": "r²SCAN", "starting_structure": "an ordered model of a disordered alloy, made by putting other elements into a structure from the Materials Project or the Crystallography Open Database and relaxing it with the learned potential PET-OMat"}, "ground_state": {"method": "r²SCAN", "program": "dft", "energy_above_hull_meV_per_atom": 69, "magnetic_order": "none"}, "notes_on_the_results": {"notes": ["The bands are r²SCAN's, corrected by a fit to HSE06's own levels at 66 k-points. Near the edges the fit misses a point that is left out of it by about 3 meV, on average.", "The bands have a gap of 1.42 eV, against a gap of 0.74 eV in r²SCAN with spin–orbit coupling.", "Within 0.3 eV of their bottom, the conduction bands have minima at Γ (one valley).", "The undoped values hang on the gap, and the coefficient above all on the assumption that electrons and holes have the same relaxation time. At 900 K they hold only for a perfect crystal, since a real one's defects can outnumber so few carriers. At 900 K the coefficient can be tens of μV/K off, since the sums count no state over 18 kT from the Fermi level. At 300 and 600 K the gap is too wide for the sums to give them.", "A null Seebeck coefficient at one doping is where the Fermi level would lie over 0.5 eV beyond the gap, which wasn't calculated.", "The remaining notes are on the crystal's structure and ground state.", "At its size, the gap in r²SCAN is typically 20 to 40% too narrow, by our tests, and can be under half the real one."]}, "run_times": {"this_property": ["r²SCAN+SOC single point with band energies, 5 runs (8 atoms, 160 k-points): from 6 s (bands at 18 k-points) to 14 s (bands at 55 k-points) on 16 vCPUs (AMD EPYC), summing to 54 s.", "Gaussian-process model of a hybrid's correction to the bands, 3 runs: 2 to 3 s each on 4 vCPUs (AMD EPYC), summing to 7 s.", "HSE06+SOC single point with band energies, 2 runs (8 atoms, 48 k-points, light settings): 50 s (bands at 20 k-points) and 77 s (bands at 28 k-points) on 16 vCPUs (AMD EPYC).", "BoltzTraP2, band interpolation and Boltzmann transport (8 atoms, 12 bands, 242 irreducible k-points): 45 s on 4 vCPUs (AMD EPYC).", "BoltzTraP2, band interpolation and search for valleys (8 atoms, 12 bands, 242 irreducible k-points): 32 s on 4 vCPUs (AMD EPYC).", "Together these used 54 vCPU-minutes."]}}